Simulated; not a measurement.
{"formula": "BaCaPI", "space_group": "R3m", "property": "refractive index and optical absorption", "method": {"name": "r²SCAN+rVV10 by independent particles, moved to HSE06's gap, without excitons, local fields, phonons or spin–orbit coupling", "program": "dft", "known_error": "In our tests on 54 crystals with direct gaps over 1.2 eV, it missed the refractive index measured below the gap by 3% on average, while Abbe numbers were about a quarter too high, and absorption near the edge was often only half the measured."}, "notes": ["If p, d or f levels of I form a band edge, spin–orbit coupling mixes them, which can brighten a weak or forbidden transition, though not one that parity forbids, and can shrink the spread between polarisations.", "The onsets share the error of HSE06's gap. In our tests on 150 semiconductors to which it gave 1 to 4 eV, HSE06 missed the measured gap by 0.3 eV on average, and was up to about 1 eV too narrow in ionic ones.", "Coordinates of k are in the reciprocal axes of the conventional cell.", "The remaining notes are on the crystal's structure and ground state.", "The gap in r²SCAN+rVV10 is typically 20 to 30% too narrow, by our tests."], "structure": {"cell": {"a": 4.49, "c": 23.553}, "sites": [["Ba", "3a", 0, 0, 0], ["Ca", "3a", 0, 0, 0.4638], ["P", "3a", 0, 0, 0.7408], ["I", "3a", 0, 0, 0.224]], "relaxed_in": "r²SCAN+rVV10", "starting_structure": "a calculated one from the Open Quantum Materials Database"}, "values": {"refractive_index_at_long_wavelengths": 2.36, "electronic_permittivity": 5.59, "refractive_index_at_589_nm": 2.67, "refractive_index_at_589_nm_by_polarisation": {"across c": 2.68, "along c": 2.63}, "birefringence_at_long_wavelengths": 0.003, "birefringence_at_589_nm": 0.054, "abbe_number": null, "onset_of_direct_absorption_at_1_per_μm_eV": 2.28, "onset_above_band_gap_eV": 0.15, "onset_of_direct_absorption_at_10_per_μm_eV": 2.63, "direct_absorption_at_589_nm_per_μm": 0, "efficiency_of_an_ideal_solar_cell_0.5_μm_thick_by_direct_absorption_percent": 15.5}, "ground_state": {"method": "r²SCAN+rVV10", "program": "dft", "energy_above_hull_meV_per_atom": 27, "magnetic_order": "none"}, "notes_on_the_results": {"notes": ["Every transition is moved up by 0.48 eV, which makes the least direct gap 2.26 eV, as in HSE06. The band gap in HSE06 is 2.13 eV, and without phonons nothing is absorbed between the two.", "The transition across r²SCAN+rVV10's least direct gap, at the zone-boundary point k = (0, 0.5, 1), is weak: its Kane energy 2|p|²/m is 0.43 eV, as a mean over polarisations (0.64 across c and 0.00 along c). The first transition at that point whose mean Kane energy is 1 eV or more lies 2.34 eV higher.", "Some polarisation reaches 1 per μm at 2.27 eV, and at 2.37 eV all of them do, a spread of 0.10 eV. By axis, it is first reached at 2.27 eV across c and 2.37 eV along c.", "Up to 9 eV, the mean ε₂, smoothed by 0.1 eV, has peaks of 5.9 at 4.2 eV, 6.6 at 5.6 eV, 6.1 at 7.5 eV and 5.3 at 8.3 eV.", "The mean index rises by 0.2891 from 656 to 486 nm, for an Abbe number of 5.8, which doesn't count, since the crystal absorbs at or near those wavelengths.", "Sunlight (AM1.5G) offers 11.9 mA/cm² above the band gap of 2.13 eV, of which a film 500 nm thick on a mirror, with no reflection at its front, absorbs 9.2 by direct transitions. With only the radiative loss of a perfect absorber with that gap, a film's efficiency would be 15.5%."]}, "run_times": {"this_property": ["HSE06 single point with band energies (4 atoms, 64 k-points, bands at 3 k-points): 16 s on 16 vCPUs (Intel Xeon).", "r²SCAN+rVV10 single point with independent-particle optics (4 atoms, 196 k-points, 56 bands, k·p interpolation between the k-points): 45 s on 4 vCPUs (Intel Xeon).", "r²SCAN+rVV10 single point with independent-particle optics (4 atoms, 196 k-points, 1 k-point for the optics, 19 empty bands): 34 s on 4 vCPUs (Intel Xeon).", "Together these used 9.5 vCPU-minutes."]}}